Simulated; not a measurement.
{"formula": "Pd2PtAg9", "space_group": "P4/mmm", "property": "plasma frequency and Fermi velocity", "method": {"name": "r²SCAN", "program": "The DFT code and BoltzTraP2 26.3.1", "known_error": "In our tests on 28 metals, its plasma frequencies missed the measured ones by 13% in the median and were mostly too high, most of all in the magnets Fe and FeSn, at 1.7 and 2.6 times the measured."}, "notes": ["BoltzTraP2 interpolated the bands from 676 irreducible k-points. The sums over the Fermi surface are at 300 K, without spin–orbit coupling. The plasma frequency is Drude's, unscreened. All electrons are taken to have one mean free path λ, which isn't calculated. Correlations that make electrons heavier are left out."], "values": {"plasma_frequency_eV": 6.8, "rms_fermi_velocity_1e5_m_per_s": 9.77, "resistivity_times_mean_free_path_1e-16_ohm_m2": 11.2, "lowest_plasma_frequency_eV": 6.75, "highest_plasma_frequency_eV": 6.9, "resistivity_times_mean_free_path_along_best_axis_1e-16_ohm_m2": 10.8, "resistivity_times_mean_free_path_along_worst_axis_1e-16_ohm_m2": 11.4}, "structure": {"cell": {"a": 4.051, "c": 12.145}, "sites": [["Pd", "2g", 0, 0, 0.3335], ["Pt", "1a", 0, 0, 0], ["Ag", "1c", 0.5, 0.5, 0], ["Ag", "2e", 0, 0.5, 0.5], ["Ag", "2h", 0.5, 0.5, 0.3335], ["Ag", "4i", 0, 0.5, 0.1668]], "relaxed_in": "r²SCAN", "starting_structure": "a calculated one from the Alexandria database"}, "ground_state": {"method": "r²SCAN", "program": "dft", "energy_above_hull_meV_per_atom": 11, "magnetic_order": "none"}, "notes_on_the_results": {"notes": ["The plasma frequency is 6.75 eV in the ab plane and 6.90 along c, with a root mean square of 6.80. On their own k-mesh, these sums have 0.31 states per eV and atom at the Fermi level.", "The resistivity times λ is 11.4 × 10⁻¹⁶ Ω m² in the ab plane and 10.8 along c, with a harmonic mean of 11.2."]}, "run_times": {"this_property": ["r²SCAN single point with band energies (12 atoms, 256 k-points, bands at 50 k-points): 24 s on 4 vCPUs (AMD EPYC).", "r²SCAN single point with band energies, 6 runs (12 atoms, 256 k-points): from 17 s to 32 s (both of those: bands at 320 k-points) on 16 vCPUs, summing to 2.1 min.", "BoltzTraP2, band interpolation and Boltzmann transport, 4 runs (12 atoms, 8 bands): from 10 s (50 irreducible k-points) to 16 s (676 irreducible k-points) on 4 vCPUs (AMD EPYC), summing to 46 s.", "Together these used 39 vCPU-minutes."]}}